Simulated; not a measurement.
{"step": "AlH(CH3)2F* → Al(CH3)2F* + H*", "covered_by": "F*, 14 in the cell, or 13.0 a nm²", "face": "RuAl(100)", "about": "Part of a network of reactions for the thermal atomic layer deposition of RuAl on itself. The slab was cut from the crystal at rev-vdW-DF2's lattice (a = 2.993 Å), and is 8.8 Å thick, with its lowest 57% of atoms held and Al outermost. In rev-vdW-DF2 it had the lowest surface energy of 8 endings of 5 low-index faces that aren't polar, each in its smallest cell, at chemical potentials midway between those of the film's equilibria with its two neighbouring solids. In rev-vdW-DF2's tests of this slab with Cl, CO and an adatom, a finer k-mesh than the energies' moved an energy of adsorption by up to 0.02 eV (0.9%), a wider cell (where the site was the same) by 0.02 eV (0.9%), and more held layers by 0.02 eV (1.2%), where the percentages are of those energies' mean size.", "method": "Plane-wave PAW DFT in our DFT code. rev-vdW-DF2 made the structures and vibrations, from starts that learned potentials proposed, and r²SCAN+rVV10, optB88-vdW and RPBE are single points on those structures. optB88-vdW is close kin to rev-vdW-DF2, so their agreement shows little. RPBE has no dispersion, so it binds large fragments too weakly, to the slab and to each other. A star marks what is adsorbed. Energies are electronic, with no zero-point energy unless they say so. PET-MAD ran with D3 dispersion. The slab is Al48Ru36, with its lowest 48 atoms held, in a cell of 1.07 nm² by 27.5 Å, with a dipole correction. Its k-mesh is 2×2 shifted for structures and 3×3 for energies, which are extrapolated from a Gaussian smearing of 0.2 eV. Each energy had a search for lower electronic states. rev-vdW-DF2's also tested for a magnet, and the other methods have spin only where it found one. In a bond or a structure the slab's atoms are marked (s) and the layer's (l), and z is from the slab's highest atom under the layer alone. Atoms count as bonded within 1.22 times the sum of their covalent radii plus 0.1 Å, and hollows of different stacking aren't told apart. Wavenumbers are with the slab held still, so by the reduced mass the stretch of a bond to one of its atoms is too low, by up to about half where that atom is much the lighter. The layer is held still too, so the stretch of a heavy atom's bond to one of its light atoms can be several times too low. The layer's copies are spectators, and whatever the equation names is added to them. Every structure has that same count, which stay whole on the slab but are arranged anew, and its energy is taken against the layer alone, as its own search arranged it, which needn't be the lowest way. What is added can squeeze the spectators into the rest of a small cell, which can cost more than on a wide face at this coverage. Only a metal atom that is added, bare or in a complex, may bond to spectators, and not if one of its ligands is their like. Any other bond to one counts as another species, and so as another step. Whether such a layer would form, or last at a process's temperature, isn't tested here. Each reactant and product is at its lowest found, in a cell of its own with the whole layer.", "the_layer_alone_in_rev-vdW-DF2": {"copies_by_their_bonds": {"F to 2 Al": 10, "F to 1 Al": 4}, "it_rebuilds_the_face": "It moves atoms of the slab by up to about 1.0 Å."}, "search": "The learned potential PET-MAD began 36 scans and 80 guesses with the bonds half made, tried tops in 160 further arrangements of the spectators, and refined the lowest. DFT tried 5 of its lowest paths, and a lower one may exist. Moves between sites, of the spectators too, are taken to be faster than the step.", "known_errors": ["Against 15 barriers of small molecules on Ru, Rh, Ir and NiAl, derived from measurements (three are those of functionals that match molecular beams, one of them RPBE), the mean absolute error was 0.41 eV (46% of the mean size) in rev-vdW-DF2, 0.50 (55%) in r²SCAN+rVV10, 0.35 (39%) in optB88-vdW and 0.16 (18%) in RPBE. On average rev-vdW-DF2 put the 7 from the gas 0.56 eV (77%) too low, the 5 splittings on the surface 0.29 eV (31%) too low and the 3 recombinations 0.28 eV (22%) too high. In rev-vdW-DF2, 29 differences between them of over 0.2 eV (0.87 on average) were 58% off, and 86% had the right sign. So rev-vdW-DF2 missed our pass mark (0.2 eV and 25%, with differences under 50% off and 85% right in sign). RPBE met it. Trends between faces are barely tested. No measured case had a halogen, a precursor or a large ligand, or was on Mo or a silicide.", "In all 26 whole reactions that were checked against tabulated enthalpies (of metal halides, carbonyls and RuO₄), all four methods put the way from the gaseous precursor to the film too far uphill, by a mean 1.6 to 1.9 eV a molecule (47% to 57% of the mean size). Their spread doesn't show this error, and how it's shared among the steps is unknown.", "That check is of clean faces. Among spectators only two values were checked, water's binding among O on Ru and CO's barrier to burning among O on Rh (with 0.44 of a layer, against the measured 0.5), and the mean absolute error was 0.18 eV (20% of the mean size) in rev-vdW-DF2, 0.33 (37%) in r²SCAN+rVV10, 0.18 (21%) in optB88-vdW and 0.27 (30%) in RPBE. These are too few for a pass.", "A lower arrangement may exist. A fragment that is no step's reactant has seldom had such a start.", "Of 161 random states and tops on covered faces, a search twice as long from another seed found one lower by over 0.1 eV for 29 (18%), by 1.12 eV at most, and only a higher one for 25. It found one for 1 of the 2 that had none.", "In 14 random cases with no spin in the narrower cells, VASP's r²SCAN+rVV10 gave the saddles' heights over their two ends within 0.008 eV of this program's on average (1.0% of their mean size), and 0.04 eV at worst."], "outcome": "On the lowest proposed path DFT found no saddle, and its products relaxed straight back to the reactants. The path may rise further, so the barrier is a lower bound for it. The top is no stationary point: DFT relaxed it with its reacting coordinates held where PET-MAD's path was highest, and with springs on any other bond within the adsorbate that was about to part.", "top_above_the_reactants_eV": {"covered": {"rev-vdW-DF2": 0.64, "r²SCAN+rVV10": 0.79, "optB88-vdW": 0.67, "RPBE": 0.54, "range": "0.25 eV, 38% of their mean size (0.15 eV without RPBE)"}}, "reaction_energy_eV": {"clean": {"rev-vdW-DF2": 0.33, "r²SCAN+rVV10": 0.47, "optB88-vdW": 0.27, "RPBE": 0.19}}, "rates": {"about": "By transition-state theory, at kT/h over the highest in free energy of the top and the two sides, with no tunnelling, diffusion or count of equivalent paths. Where two fragments meet, a constant is per site, and is to be multiplied by both coverages. The adsorbate's atoms vibrate harmonically on a rigid slab, with imaginary modes and those under 50 cm⁻¹ raised to that, which understates the entropy of what is loosely bound. They leave out the layer's own vibrations and the entropy of its arrangements.", "°C": [200, 300, 400], "forward": {"rev-vdW-DF2_zero_point_change_to_the_top_eV": -0.04, "rev-vdW-DF2_prefactor_over_the_top_at_300_°C_per_s": "1.3e+13", "log10_rate_constant_per_s": {"rev-vdW-DF2": [6.6, 7.8, 8.6], "r²SCAN+rVV10": [5.1, 6.5, 7.5], "optB88-vdW": [5.3, 6.4, 7.2], "RPBE": [1.4, 3.2, 4.4], "range": [5.2, 4.6, 4.2], "range_without_RPBE": [1.5, 1.4, 1.4]}}}, "in_rev-vdW-DF2": {"apart": {"AlH(CH3)2F*": "F to 1 Al; H to 1 Al", "Al(CH3)2F*": "Al to 4 Al and 1 Ru; C to 1 Al; F to 1 Al", "H*": "H to 1 Ru"}, "along_the_path": {"before": {"eV_against_the_top_on_the_structures_mesh": -0.57, "parting_Al1–H11_Å": 1.8, "bonded": "F to 1 Al; H to 1 Al"}, "top": {"eV_against_the_top_on_the_structures_mesh": 0.0, "parting_Al1–H11_Å": 3.38, "bonded": "F to 1 Al; H to 1 Al"}}, "at_the_top": {"bonds_to_the_slab_Å": {"F10–Al(s)": [1.95], "H11–Al(s)": [1.62]}, "own_bonds_Å": {"Al1–C2": 1.93, "Al1–C6": 1.94, "Al1–F10": 1.76}, "bader_charge_e": -0.7, "bader_charges_e": {"Al1": 2.3, "C2": -0.77, "C6": -0.76, "F10": -0.93}, "work_function_eV": {"the_layer_alone": 6.66, "with_it": 4.91}, "wavenumbers_cm-1": "20i 41 52 115 121 125 147 151 172 200 308 493 502 527 574 617 645 697 732 744 1192 1193 1394 1395 1401 1404 1706 2938 2944 3007 3014 3028 3030", "to_the_nearest_spectators_Å": ["F10–F(l) 2.37", "F10–F(l) 2.62", "F10–F(l) 2.69"], "structure_Å": "Al1 0.00 0.00 2.78; C2 -1.72 0.48 3.53; H3 -2.50 -0.18 3.14; H4 -1.71 0.42 4.63; H5 -1.99 1.50 3.23; C6 1.70 -0.57 3.51; H7 1.70 -0.57 4.61; H8 1.93 -1.59 3.16; H9 2.52 0.08 3.16; F10 0.05 0.15 1.03; H11 -0.84 -2.64 0.85; Al(s) 0.83 -0.11 -0.73; Al(s) -0.83 -2.58 -0.77; F(l) 2.24 -0.56 0.44; F(l) -1.12 2.47 0.66; F(l) -2.58 0.37 0.51"}}, "notes": ["AlH(CH3)2F* is bound differently on the clean face (Al to 4 Al and 1 Ru; C to 1 Al (×2); F to 1 Al; H to 1 Al), so the two faces' values are of unlike states.", "The clean face's top is no saddle.", "The two faces' tops are bound in unlike ways, so their difference includes a change of path.", "Where a top lies below the reactants or the products, the barrier is only the rise to the higher of those."], "doubts": ["Some of these results are doubtful; see the notes after them."], "notes_on_the_results": {"doubts": ["AlH(CH3)2F*, with the layer, moves an atom of the slab by about 0.98 Å, so it doesn't simply lie on the face as that was cut.", "In rev-vdW-DF2 3 of 5 starts of Al(CH3)2F* didn't stay as they were. The lowest of those bonded to a spectator, or changed or pushed off one, 1.26 eV below the given state, which may be short-lived.", "H*, with the layer, moves an atom of the slab by about 0.98 Å, so it doesn't simply lie on the face as that was cut."]}, "run_times": ["a search for a fragment's layers with the learned potential PET-MAD (109 atoms): 2,915 s on 16 vCPUs (AMD EPYC).", "anneals by molecular dynamics, and relaxations with a learned potential, and not DFT (98 atoms): 119 s on one shared H100.", "relaxations with a learned potential, and not DFT (98 atoms): 1 s on one shared H100.", "rev-vdW-DF2 relaxation of a slab in our DFT code, 5 runs (98 atoms): 76 to 86 s each on 16 vCPUs (AMD EPYC).", "rev-vdW-DF2 single point on a slab in our DFT code, with a search for lower electronic states, 4 runs (98 to 109 atoms): 65 to 472 s each on 16 vCPUs (AMD EPYC, Intel Xeon).", "a search for a fragment's poses with the learned potential PET-MAD (95 atoms): 429 s on 16 vCPUs (AMD EPYC).", "a search for a step's saddles with the learned potential PET-MAD, 2 runs (95 to 109 atoms): 1,368 to 6,193 s each on 16 vCPUs (AMD EPYC, Intel Xeon).", "a search for a fragment's poses among spectators with the learned potential PET-MAD (109 atoms): 573 s on 16 vCPUs (AMD EPYC).", "rev-vdW-DF2 search for a saddle and its ends in our DFT code, with the learned potential PET-MAD choosing the steps (109 atoms): 1,796 s on 16 vCPUs (Intel Xeon).", "r²SCAN+rVV10 single point on a slab in our DFT code, with a search for lower electronic states, 2 runs (98 to 109 atoms): 108 to 280 s each on 16 vCPUs (AMD EPYC, Intel Xeon).", "optB88-vdW single point on a slab in our DFT code, with a search for lower electronic states, 2 runs (98 to 109 atoms): 55 to 141 s each on 16 vCPUs (AMD EPYC, Intel Xeon).", "RPBE single point on a slab in our DFT code, with a search for lower electronic states, 2 runs (98 to 109 atoms): 24 to 83 s each on 16 vCPUs (AMD EPYC, Intel Xeon).", "rev-vdW-DF2 force constants of an adsorbate by finite differences in our DFT code, 2 runs (109 atoms): 551 to 567 s each on 16 vCPUs (AMD EPYC)."]}